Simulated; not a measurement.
{"formula": "Sc4CPS2", "space_group": "P2/m", "property": "plasma frequency and Fermi velocity", "method": {"name": "r²SCAN", "program": "The DFT code and BoltzTraP2 26.3.1", "known_error": "In our tests on 28 metals, its plasma frequencies missed the measured ones by 13% in the median and were mostly too high, most of all in the magnets Fe and FeSn, at 1.7 and 2.6 times the measured."}, "notes": ["BoltzTraP2 interpolated the bands from 410 irreducible k-points. The sums over the Fermi surface are at 300 K, without spin–orbit coupling. The plasma frequency is Drude's, unscreened. All electrons are taken to have one mean free path λ, which isn't calculated. Correlations that make electrons heavier are left out."], "values": {"plasma_frequency_eV": 3.91, "rms_fermi_velocity_1e5_m_per_s": 6.63, "resistivity_times_mean_free_path_1e-16_ohm_m2": 21.7, "lowest_plasma_frequency_eV": 3.63, "highest_plasma_frequency_eV": 4.11, "resistivity_times_mean_free_path_along_best_axis_1e-16_ohm_m2": 20.7, "resistivity_times_mean_free_path_along_worst_axis_1e-16_ohm_m2": 23.6}, "structure": {"cell": {"a": 6.276, "b": 3.582, "c": 6.329, "beta": 109.06}, "sites": [["Sc", "2m", 0.2338, 0, 0.7742], ["Sc", "2n", 0.2206, 0.5, 0.2169], ["C", "1a", 0, 0, 0], ["P", "1e", 0.5, 0.5, 0], ["S", "1f", 0, 0.5, 0.5], ["S", "1g", 0.5, 0, 0.5]], "relaxed_in": "r²SCAN", "starting_structure": "a calculated one from the Alexandria database"}, "ground_state": {"method": "r²SCAN", "program": "dft", "energy_above_hull_meV_per_atom": 37, "magnetic_order": "none"}, "notes_on_the_results": {"notes": ["The plasma frequency is 4.11 eV along b, 3.96 at 13° from the normal to the bc plane and 3.63 at 13° from c, with a root mean square of 3.91. On their own k-mesh, these sums have 0.22 states per eV and atom at the Fermi level.", "The resistivity times λ is 20.7 × 10⁻¹⁶ Ω m² along b, 21.1 at 12° from the normal to the bc plane and 23.6 at 12° from c, with a harmonic mean of 21.7."]}, "run_times": {"this_property": ["r²SCAN single point with band energies, 3 runs (8 atoms, 336 k-points): from 9 s (bands at 168 k-points) to 12 s (bands at 320 k-points) on 16 vCPUs (AMD EPYC), summing to 32 s.", "BoltzTraP2, band interpolation and Boltzmann transport, 2 runs (8 atoms, 2 bands): 3 s (168 irreducible k-points) and 3 s (410 irreducible k-points) on 4 vCPUs (Intel Xeon).", "Together these used 8.9 vCPU-minutes."]}}